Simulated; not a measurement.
{"material": "YGe on c-BN(001)", "family": "contacts to nitride semiconductors", "design": {"semiconductor": "c-BN", "face": "(001)", "contact": "YGe"}, "name": "YGe on c-BN(001)", "semiconductor": "c-BN", "semiconductor_face": "(001)", "contact": "YGe", "contact_structure": "CrB type", "contact_space_group": "Cmcm", "spin": "none, so any magnetic order is left out", "terminating_element": null, "segregated_element": null, "method": "Periodic cells of alternating semiconductor and contact, each with two interfaces and its own orientation of the contact, which takes the strain. The learned potential PET-MAD chose each cell's endings and arrangement. Our DFT code then relaxed all but the semiconductor's middle in r²SCAN (PAW, 480 eV). A barrier joins r²SCAN's Fermi level to the bulk's HSE06 band edges through the electrostatic potential in that middle, with spin–orbit coupling in the valence edge. It and the interface energy are means of the cell's two interfaces. The interface energy is against the bulk semiconductor and the strained contact, whose strain energy is the learned potential's, at the chemical potentials given, which are in the middle of any range that is left free, and against the pure element for any added atoms. That with no reservoir has each cell at the potentials that favour it least, of those that the two crystals allow. A relaxation has settled once its forces are under 0.12 eV/Å and the next step promises under 0.03 eV, or once they are under 0.35 eV/Å and two steps have gained under 0.03 eV.", "check_against_measurements": {"summary": "This method failed its comparison with measurements on such contacts. Against published electron barriers of 13 contacts on GaN and AlN, it was 1.16 eV off (root mean square), though studies of n-type and p-type layers differ by more than that among themselves. Within one study, the difference between two contacts was 1.00 eV off, which is worse than the 0.42 eV of predicting none. AlGaN₂, BN, most compounds and interface energies are unchecked. That comparison came before the search was made to favour stoichiometric faces, and a rerun of most of its cases was still worse than predicting none. The calculated gaps of GaN and AlN are 3.15 and 5.61 eV, against a measured 3.43 (Liu et al., MRS Proceedings) and 6.02 (Physical Review B 82, 075208, 2010). So these values are this method's, and aren't known to be a real contact's.", "properties": {}}, "notes": ["with one cell, the barrier is that of the arrangement found, and another search could give a different one", "every interface is clean and at 0 K; the search lets the outer 3 to 4 Å of each crystal mix, which for a reactive metal can take up most or all of the contact, as that may be only 11 Å thick", "the search is short and can miss the lowest arrangement, and the barriers have no image lowering or band bending", "the k-mesh is shifted to leave out the zone's centre, so states at a band's very edge aren't sampled; a negative barrier means that the Fermi level lies in the band, and its size is rough", "VASP supplied the band edges' small steps from the k-mesh to the true extrema, and the spin–orbit shift", "in choosing the cells, any more or less N than a stoichiometric face has was priced at whichever end of the semiconductor's range of chemical potentials favours it least"], "electron_barrier_eV": 3.71, "hole_barrier_eV": 2.07, "hse06_band_gap_eV": 5.78, "interface_energy_J_per_m2": 2.84, "interface_energy_with_no_reservoir_J_per_m2": 3.73, "values_are": "means over the cells", "cells_without_a_result": 0, "barrier_standard_error_eV": 0.27, "barrier_standard_error_is": "from the 0.27 eV by which such a contact's cells usually scatter", "chemical_potentials_against_the_elements_eV": {"B": -1.32, "N": -1.32, "Y": -1.0, "Ge": -1.0}, "cells": [{"contact_face": "(010)", "contact_strains_percent": [2.1, -5.8], "area_angstrom2": 32.6, "formula": "B51Ge10N53Y11", "electron_barrier_eV": 3.71, "hole_barrier_eV": 2.07, "interface_energy_J_per_m2": 2.84, "rough_electron_barriers_at_the_semiconductors_upper_and_lower_faces_from_the_field_in_its_middle_eV": [3.56, 3.86], "k_mesh": [6, 6, 1], "largest_force_eV_per_angstrom": 0.25, "relaxation_settled": true, "thickest_mixed_layer_angstrom": 0.3, "contact_atoms": 21, "contact_atoms_over_3.6_angstrom_from_the_semiconductors": 13, "structure_from_the_learned_potential": {"lattice_angstrom": [[2.555, 5.11, 0.0], [-5.11, 2.555, 0.0], [-1.899, 0.015, 34.135]], "species": ["Ge", "Ge", "Y", "Y", "N", "N", "N", "Y", "B", "B", "B", "B", "N", "N", "N", "N", "N", "B", "B", "B", "B", "B", "N", "N", "N", "N", "N", "B", "B", "B", "B", "B", "N", "N", "N", "N", "N", "B", "B", "B", "B", "B", "N", "N", "N", "N", "N", "B", "B", "B", "B", "B", "N", "N", "N", "N", "N", "B", "B", "B", "B", "B", "N", "N", "N", "N", "N", "B", "B", "B", "B", "B", "N", "N", "N", "N", "N", "B", "B", "B", "B", "B", "N", "N", "N", "N", "N", "B", "B", "B", "B", "B", "N", "N", "N", "N", "N", "B", "B", "B", "B", "B", "N", "N", "N", "N", "N", "B", "B", "Y", "Y", "Ge", "Ge", "Y", "Y", "Ge", "Ge", "Ge", "Ge", "Y", "Y", "Y", "Y", "Ge", "Ge"], "cartesian_positions_angstrom": [[-1.93, 2.482, -13.19], [1.532, 3.807, -12.92], [-0.988, 5.164, -12.372], [-4.38, 3.686, -11.988], [-0.9, 5.939, -10.231], [-2.77, 4.176, -10.158], [-0.109, 1.216, -9.936], [1.33, 3.884, -9.938], [-1.636, 4.754, -9.578], [-3.87, 3.862, -9.11], [-1.11, 6.434, -8.899], [-1.029, 1.341, -8.837], [-3.794, 2.58, -8.181], [-1.337, 5.173, -8.122], [-3.861, 5.048, -8.11], [1.261, 5.181, -8.102], [-1.266, 2.543, -8.1], [0.002, 2.571, -7.247], [-2.616, 5.101, -7.223], [-2.49, 2.574, -7.23], [0.016, 5.109, -7.22], [-0.008, 0.012, -7.206], [-2.57, 6.394, -6.326], [-0.002, 3.842, -6.328], [-0.015, 6.389, -6.314], [-2.549, 3.83, -6.316], [0.009, 1.274, -6.299], [-1.282, 6.391, -5.416], [1.269, 3.837, -5.416], [-1.275, 3.835, -5.42], [-3.83, 3.827, -5.413], [-1.277, 1.278, -5.413], [-1.282, 5.111, -4.511], [-3.831, 5.112, -4.515], [-1.275, 2.557, -4.516], [-3.834, 2.553, -4.508], [1.273, 5.112, -4.508], [-0.003, 5.111, -3.607], [-2.553, 2.555, -3.612], [-2.557, 5.109, -3.609], [0.001, 0.001, -3.608], [0.001, 2.555, -3.613], [0.0, 6.387, -2.71], [-2.555, 3.832, -2.71], [-2.555, 6.387, -2.71], [0.0, 1.278, -2.71], [0.0, 3.832, -2.71], [1.278, 3.832, -1.807], [-1.278, 1.278, -1.807], [-1.278, 3.832, -1.807], [-1.278, 6.387, -1.807], [-3.832, 3.832, -1.807], [1.278, 5.11, -0.903], [-1.278, 2.555, -0.903], [-1.278, 5.11, -0.903], [-3.832, 2.555, -0.903], [-3.832, 5.11, -0.903], [-2.555, 5.11, 0.0], [0.0, 0.0, 0.0], [0.0, 2.555, 0.0], [0.0, 5.11, 0.0], [-2.555, 2.555, 0.0], [-2.555, 6.387, 0.903], [0.0, 1.278, 0.903], [0.0, 3.832, 0.903], [0.0, 6.387, 0.903], [-2.555, 3.832, 0.903], [-1.278, 3.832, 1.807], [-1.278, 6.387, 1.807], [-3.832, 3.832, 1.807], [1.278, 3.832, 1.807], [-1.278, 1.278, 1.807], [-1.278, 5.11, 2.71], [-3.832, 2.555, 2.71], [-3.832, 5.11, 2.71], [1.278, 5.11, 2.71], [-1.278, 2.555, 2.71], [-0.001, 2.556, 3.606], [-0.003, 5.113, 3.609], [-2.554, 2.557, 3.611], [-2.55, 5.107, 3.608], [0.002, -0.0, 3.607], [-0.006, 3.831, 4.512], [-2.555, 3.834, 4.514], [-2.558, 6.386, 4.513], [0.0, 6.386, 4.518], [-0.007, 1.28, 4.515], [-1.279, 6.379, 5.405], [-3.83, 3.841, 5.402], [-1.28, 3.824, 5.412], [1.272, 3.839, 5.411], [-1.28, 1.279, 5.424], [-3.834, 2.556, 6.288], [-1.279, 5.097, 6.302], [1.27, 2.566, 6.304], [1.28, 5.116, 6.321], [-1.289, 2.548, 6.324], [-2.558, 5.108, 7.204], [-5.09, 2.557, 7.205], [-2.58, 2.552, 7.208], [-0.0, 5.061, 7.247], [-0.006, 2.596, 7.25], [-2.469, 6.38, 8.078], [-2.651, 3.838, 8.077], [0.002, 3.829, 8.114], [0.02, 1.263, 8.173], [-0.03, 6.395, 8.174], [-3.845, 3.99, 8.886], [-1.278, 6.234, 8.891], [-1.378, 2.884, 9.62], [1.367, 4.778, 9.623], [-3.748, 4.563, 10.923], [-1.37, 5.654, 10.928], [-0.002, 3.837, 13.109], [-3.835, 2.559, 13.127], [-1.281, 1.283, 13.984], [-2.558, 5.114, 14.023], [0.633, 1.925, 15.704], [-0.64, 5.756, 15.7], [1.919, 4.483, 16.318], [-1.924, 3.197, 16.316], [0.563, 1.961, 18.727], [-0.623, 5.695, 18.75], [1.97, 4.482, 19.261], [-2.003, 3.197, 19.314]]}, "structure_relaxed_in_r2scan": {"lattice_angstrom": [[2.555, 5.11, 0.0], [-5.11, 2.555, 0.0], [-1.677, -0.002, 34.175]], "species": ["Ge", "Ge", "Y", "Y", "N", "N", "N", "Y", "B", "B", "B", "B", "N", "N", "N", "N", "N", "B", "B", "B", "B", "B", "N", "N", "N", "N", "N", "B", "B", "B", "B", "B", "N", "N", "N", "N", "N", "B", "B", "B", "B", "B", "N", "N", "N", "N", "N", "B", "B", "B", "B", "B", "N", "N", "N", "N", "N", "B", "B", "B", "B", "B", "N", "N", "N", "N", "N", "B", "B", "B", "B", "B", "N", "N", "N", "N", "N", "B", "B", "B", "B", "B", "N", "N", "N", "N", "N", "B", "B", "B", "B", "B", "N", "N", "N", "N", "N", "B", "B", "B", "B", "B", "N", "N", "N", "N", "N", "B", "B", "Y", "Y", "Ge", "Ge", "Y", "Y", "Ge", "Ge", "Ge", "Ge", "Y", "Y", "Y", "Y", "Ge", "Ge"], "cartesian_positions_angstrom": [[-1.935, 2.484, -13.172], [1.399, 3.802, -12.976], [-1.144, 5.192, -12.333], [-4.433, 3.662, -11.969], [-0.835, 5.938, -10.211], [-2.777, 4.243, -10.173], [-0.091, 1.286, -9.92], [0.946, 3.789, -9.866], [-1.668, 4.834, -9.567], [-3.851, 3.855, -9.098], [-1.082, 6.438, -8.893], [-1.024, 1.342, -8.835], [-3.792, 2.574, -8.193], [-1.338, 5.185, -8.124], [-3.849, 5.038, -8.086], [1.264, 5.177, -8.116], [-1.255, 2.55, -8.109], [0.009, 2.564, -7.23], [-2.603, 5.107, -7.22], [-2.486, 2.576, -7.234], [0.029, 5.118, -7.212], [-0.005, -0.003, -7.218], [-2.566, 6.393, -6.327], [-0.0, 3.846, -6.325], [-0.012, 6.395, -6.312], [-2.545, 3.83, -6.317], [0.002, 1.264, -6.302], [-1.282, 6.394, -5.416], [1.273, 3.836, -5.416], [-1.274, 3.84, -5.42], [-3.832, 3.826, -5.418], [-1.276, 1.272, -5.406], [-1.282, 5.115, -4.516], [-3.837, 5.11, -4.516], [-1.275, 2.56, -4.518], [-3.83, 2.556, -4.51], [1.273, 5.104, -4.509], [-0.004, 5.111, -3.613], [-2.552, 2.554, -3.613], [-2.558, 5.111, -3.616], [-0.0, -0.0, -3.613], [-0.003, 2.555, -3.614], [0.0, 6.387, -2.71], [-2.555, 3.832, -2.71], [-2.555, 6.387, -2.71], [0.0, 1.278, -2.71], [0.0, 3.832, -2.71], [1.278, 3.832, -1.807], [-1.278, 1.278, -1.807], [-1.278, 3.832, -1.807], [-1.278, 6.387, -1.807], [-3.832, 3.832, -1.807], [1.278, 5.11, -0.903], [-1.278, 2.555, -0.903], [-1.278, 5.11, -0.903], [-3.832, 2.555, -0.903], [-3.832, 5.11, -0.903], [-2.555, 5.11, 0.0], [0.0, 0.0, 0.0], [0.0, 2.555, 0.0], [0.0, 5.11, 0.0], [-2.555, 2.555, 0.0], [-2.555, 6.387, 0.903], [0.0, 1.278, 0.903], [0.0, 3.832, 0.903], [0.0, 6.387, 0.903], [-2.555, 3.832, 0.903], [-1.278, 3.832, 1.807], [-1.278, 6.387, 1.807], [-3.832, 3.832, 1.807], [1.278, 3.832, 1.807], [-1.278, 1.278, 1.807], [-1.278, 5.11, 2.71], [-3.832, 2.555, 2.71], [-3.832, 5.11, 2.71], [1.278, 5.11, 2.71], [-1.278, 2.555, 2.71], [0.0, 2.556, 3.613], [0.0, 5.11, 3.612], [-2.554, 2.554, 3.612], [-2.555, 5.112, 3.61], [-0.001, 0.001, 3.612], [0.0, 3.834, 4.518], [-2.544, 3.834, 4.511], [-2.555, 6.389, 4.514], [0.006, 6.385, 4.515], [0.004, 1.279, 4.516], [-1.274, 6.38, 5.403], [-3.824, 3.842, 5.402], [-1.272, 3.829, 5.423], [1.277, 3.837, 5.418], [-1.273, 1.279, 5.424], [-3.832, 2.556, 6.287], [-1.272, 5.105, 6.313], [1.275, 2.562, 6.31], [1.289, 5.12, 6.332], [-1.285, 2.544, 6.336], [-2.555, 5.113, 7.199], [-5.078, 2.56, 7.207], [-2.585, 2.553, 7.207], [-0.002, 5.07, 7.247], [0.008, 2.597, 7.248], [-2.471, 6.381, 8.078], [-2.639, 3.843, 8.077], [0.002, 3.834, 8.124], [0.028, 1.273, 8.201], [-0.025, 6.395, 8.201], [-3.826, 4.001, 8.899], [-1.283, 6.226, 8.898], [-1.367, 2.911, 9.593], [1.368, 4.759, 9.592], [-3.7, 4.556, 10.939], [-1.41, 5.671, 10.941], [0.028, 3.83, 13.147], [-3.819, 2.561, 13.183], [-1.275, 1.284, 13.921], [-2.514, 5.103, 14.062], [0.651, 1.899, 15.684], [-0.606, 5.762, 15.714], [1.918, 4.464, 16.355], [-1.867, 3.194, 16.363], [0.605, 1.947, 18.774], [-0.594, 5.705, 18.751], [1.971, 4.476, 19.412], [-1.958, 3.2, 19.196]]}}], "notes_on_the_results": {"notes": ["the search could add or remove atoms at the chemical potentials given, as if from a reservoir, and the interface energy includes what that gained; had the two crystals been their only source, with pure elements left over, the same cells would give 3.73 J/m², or less if those elements reacted in turn"]}, "run_times": ["structure search with the learned potential PET-MAD (125 atoms): 789 s on 16 vCPUs (AMD EPYC).", "r²SCAN relaxation in our DFT code (125 atoms): 119 s on 16 vCPUs (AMD EPYC).", "r²SCAN single point in our DFT code (125 atoms): 264 s on 16 vCPUs (AMD EPYC)."]}